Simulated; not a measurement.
{"formula": "Y6As3PS2", "space_group": "C2/m", "property": "Bader charges", "method": {"name": "r²SCAN, with Bader's analysis of the density", "program": "our DFT code", "known_error": "In our tests on over 100 crystals, our DFT code's and VASP's mean charges of an element differed by 0.01 e in the median, and by about 0.3 e at most, in perchlorates, where our DFT code's match a calculation with all the electrons."}, "notes": ["A Bader charge is not an oxidation state: in a salt it's usually smaller, and in an alloy it also counts how the atoms share the space.", "Our own script averages the atoms' charges, and gives any maximum of the density on a bond between two like atoms of a non-metal or metalloid to those atoms.", "Electrons between the atoms, as in an electride, count as an atom's unless the density has a maximum there."], "structure": {"cell": {"a": 17.578, "b": 4.036, "c": 8.066, "beta": 103.11}, "sites": [["Y", "4i", 0.1642, 0, 0.5809], ["Y", "4i", 0.1656, 0, 0.0838], ["Y", "4i", 0.5003, 0, 0.2556], ["As", "2a", 0, 0, 0], ["As", "4i", 0.3319, 0, 0.6677], ["P", "2c", 0, 0, 0.5], ["S", "4i", 0.3323, 0, 0.1645]], "relaxed_in": "r²SCAN", "starting_structure": "a calculated one from the Alexandria database"}, "values": {"mean_charges_e": {"Y": 1.81, "As": -1.9, "P": -1.99, "S": -1.58}, "mean_basin_volumes_Å3": {"Y": 15.4, "As": 32.5, "P": 31.2, "S": 28.8}}, "ground_state": {"method": "r²SCAN", "program": "our DFT code", "energy_above_hull_meV_per_atom": 10, "magnetic_order": "none"}, "run_times": {"this_property": ["Our DFT code, r²SCAN single point with Bader charges (12 atoms, 288 k-points): 14 s on 16 vCPUs (AMD EPYC)."]}}